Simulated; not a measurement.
{"formula": "Fe4Ir15Pd", "space_group": "P4/mmm", "property": "Bader charges", "method": {"name": "r²SCAN, with Bader's analysis of the density", "program": "our DFT code", "known_error": "In our tests on over 100 crystals, our DFT code's and VASP's mean charges of an element differed by 0.01 e in the median, and by about 0.3 e at most, in perchlorates, where our DFT code's match a calculation with all the electrons."}, "notes": ["Sites are numbered by element in the order of the structure's list, and are given only where an element's atoms differ by 0.05 e or more.", "A Bader charge is not an oxidation state: in a salt it's usually smaller, and in an alloy it also counts how the atoms share the space.", "Our own script averages the atoms' charges, and gives any maximum of the density on a bond between two like atoms of a non-metal or metalloid to those atoms.", "Electrons between the atoms, as in an electride, count as an atom's unless the density has a maximum there.", "The values leave out spin–orbit coupling.", "The remaining notes are on the crystal's structure and ground state.", "r²SCAN puts the magnetic metals Cr, Fe and Co too low in energy beside many of their compounds, so one that has been made can seem unstable, most of all where that element is among its competing phases.", "r²SCAN can give a metal moments that are too large, or that the real one lacks, and can choose the wrong order."], "values": {"mean_charges_e": {"Fe": 0.91, "Ir": -0.25, "Pd": 0.1}, "charges_of_unlike_sites_e": {"Ir1": -0.09, "Ir2": -0.3, "Ir3": -0.27, "Ir4": -0.3, "Ir5": -0.18, "Ir6": -0.3}, "mean_basin_volumes_Å3": {"Fe": 9.0, "Ir": 15.3, "Pd": 12.8}}, "structure": {"cell": {"a": 3.815, "c": 19.087}, "sites": [["Fe", "2g", 0, 0, 0.2004], ["Fe", "2g", 0, 0, 0.4002], ["Ir", "1c", 0.5, 0.5, 0], ["Ir", "2e", 0, 0.5, 0.5], ["Ir", "2h", 0.5, 0.5, 0.202], ["Ir", "2h", 0.5, 0.5, 0.4006], ["Ir", "4i", 0, 0.5, 0.1031], ["Ir", "4i", 0, 0.5, 0.3011], ["Pd", "1a", 0, 0, 0]], "relaxed_in": "r²SCAN", "starting_structure": "a calculated one from the Alexandria database"}, "ground_state": {"method": "r²SCAN", "program": "our DFT code", "energy_above_hull_meV_per_atom": 65, "magnetic_order": "antiferromagnetic"}, "run_times": {"this_property": ["Our DFT code, r²SCAN single point with Bader charges (40 atoms, 392 k-points, spin-polarised): 9.8 min on 16 vCPUs (AMD EPYC)."]}}